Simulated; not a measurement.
{"series": "Knocking Si, kicked with any ligands of its own, off Si(111), with one H on each top Si atom, along the normal, after a modification (H replaced by Br)", "what_changes": "the coverage, and with it the site", "about": "These values are gathered from the members' own records, and the series may have further members that aren't given here. A pair of members is compared in the methods that have both. The methods disagree on it if two put it in opposite orders, each by more than any stated margin, and it's otherwise too close to tell if one is within that margin. Signs are counted likewise. A percentage is null where the mean size is within the margin. Agreement between methods doesn't show that they're right.", "quantities": [{"quantity": "the least kick that takes it off, in eV", "methods_and_checks": ["Molecular dynamics in r²SCAN in VASP, on few k-points, with each threshold found to within 3%. Where surfaces are compared, each has one site, chosen for its few bonds to the host, and beside a foreign atom if any is. It needn't be the easiest site. A group's atoms all get the same velocity, and the threshold for a recoil of just one of them could be quite different. A sample was searched again in other functionals. Three thresholds in r²SCAN were checked against electron-beam damage. A threshold's largest part is the energy to free an atom, which was checked by 24 elements' cohesive energies, without zero-point or spin–orbit terms. In r²SCAN those are a mean of 0.36 eV (6%) off, and the differences between elements 0.51 eV (25%), of which 94% have the right sign. The three thresholds meet the marks that were set beforehand, but those differences miss theirs, of 20%, so a comparison between elemental solids is rough."], "members": [{"member": "none: SiH from atom 45, with 3 bonds to Si", "r²SCAN": 8.51}, {"member": "1 in the cell, or 0.9 per nm²: SiBr from atom 57, with 3 bonds to Si", "note": "A weaker kick tears the group apart, so this doesn't show how strongly its leading atom is held. Its own record lists doubts.", "r²SCAN": 18.3}, {"member": "3 in the cell, or 2.6 per nm²: SiBr from atom 56, with 3 bonds to Si", "note": "A weaker kick tears the group apart, so this doesn't show how strongly its leading atom is held. Its own record lists doubts.", "r²SCAN": 18.2}, {"member": "6 in the cell, or 5.2 per nm²: SiBr from atom 56, with 3 bonds to Si", "note": "Si leaves. A weaker kick tears the group apart, so this doesn't show how strongly its leading atom is held. Its own record lists doubts.", "r²SCAN": 16.0}, {"member": "9 in the cell, or 7.8 per nm²: SiBr from atom 54, with 3 bonds to Si", "note": "A weaker kick tears the group apart, so this doesn't show how strongly its leading atom is held. Its own record lists doubts.", "r²SCAN": 15.7}]}, {"quantity": "the frozen removal energy, in eV", "methods_and_checks": ["In VASP, on few k-points. The energy to take the kicked atoms far away with every atom frozen, theirs and the slab's, as single points on the r²SCAN structure. The slab and the free atoms are each neutral, and each the lowest that a few starting spins led to. The other methods start from r²SCAN's electronic states, and only rVV10 has long-range dispersion. Nothing relaxes, so it's more than a desorption energy. It can't be measured."], "members": [{"member": "none: SiH from atom 45, with 3 bonds to Si", "r²SCAN": 6.95, "r²SCAN+rVV10": 7.11, "PBEsol": 6.85, "RPBE": 6.1, "HSE06": 7.1}, {"member": "1 in the cell, or 0.9 per nm²: SiBr from atom 57, with 3 bonds to Si", "note": "Its own record lists doubts.", "r²SCAN": 6.31, "r²SCAN+rVV10": 6.57, "PBEsol": 6.15, "RPBE": 5.34, "HSE06": 6.43}, {"member": "3 in the cell, or 2.6 per nm²: SiBr from atom 56, with 3 bonds to Si", "note": "Its own record lists doubts.", "r²SCAN": 6.3, "r²SCAN+rVV10": 6.56, "PBEsol": 6.13, "RPBE": 5.33, "HSE06": 6.42}, {"member": "6 in the cell, or 5.2 per nm²: SiBr from atom 56, with 3 bonds to Si", "note": "Its own record lists doubts.", "r²SCAN": 6.15, "r²SCAN+rVV10": 6.46, "PBEsol": 5.98, "RPBE": 5.06, "HSE06": 6.23}, {"member": "9 in the cell, or 7.8 per nm²: SiBr from atom 54, with 3 bonds to Si", "note": "Its own record lists doubts.", "r²SCAN": 6.06, "r²SCAN+rVV10": 6.4, "PBEsol": 5.89, "RPBE": 4.87, "HSE06": 6.12}], "agreement": {"margin": 0.1, "all methods": {"on_each_member's_sign": {"agree": 5, "disagree": 0}, "on_each_pair's_order": {"agree": 7, "disagree": 0, "too_close_to_tell": 3}}, "r²SCAN+rVV10 against r²SCAN": {"on_each_member's_sign": {"agree": 5, "disagree": 0}, "on_each_pair's_order": {"agree": 7, "disagree": 0, "too_close_to_tell": 3}, "mean_difference": 0.266, "mean_absolute_difference_as_percent_of_the_mean_size": 4.2, "mean_absolute_difference_in_changes_between_members_as_percent_of_their_mean_size": 21.1}, "PBEsol against r²SCAN": {"on_each_member's_sign": {"agree": 5, "disagree": 0}, "on_each_pair's_order": {"agree": 8, "disagree": 0, "too_close_to_tell": 2}, "mean_difference": -0.154, "mean_absolute_difference_as_percent_of_the_mean_size": 2.4, "mean_absolute_difference_in_changes_between_members_as_percent_of_their_mean_size": 7.7}, "RPBE against r²SCAN": {"on_each_member's_sign": {"agree": 5, "disagree": 0}, "on_each_pair's_order": {"agree": 8, "disagree": 0, "too_close_to_tell": 2}, "mean_difference": -1.01, "mean_absolute_difference_as_percent_of_the_mean_size": 16.0, "mean_absolute_difference_in_changes_between_members_as_percent_of_their_mean_size": 41.2}, "HSE06 against r²SCAN": {"on_each_member's_sign": {"agree": 5, "disagree": 0}, "on_each_pair's_order": {"agree": 8, "disagree": 0, "too_close_to_tell": 2}, "mean_difference": 0.106, "mean_absolute_difference_as_percent_of_the_mean_size": 1.7, "mean_absolute_difference_in_changes_between_members_as_percent_of_their_mean_size": 11.3}}}]}